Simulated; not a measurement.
{"property": "capture of carriers at a defect's level", "host": "wurtzite AlN", "formula": "AlN", "space_group": "P6_3mc", "defect": "B on a site of Al next to S on a site of N", "symbol": "B_Al–S_N", "level": "(0/-1)", "series": ["Capture at the levels of B_Al–S_N in wurtzite AlN", "Capture at the (0/-1) level of B_Al in wurtzite AlN, alone and with a neighbouring defect", "Capture at the (0/-1) level of S_N in wurtzite AlN, alone and with a neighbouring defect"], "method": "Every value is calculated by DFT, and not measured, in our plane-wave PAW DFT code. Each is under its method's name: the screened hybrid HSE06; DD-r²SCAN, which is r²SCAN with a share of 1/ε∞ = 0.236 of unscreened exact exchange; the middle-range hybrid HISS; or plain r²SCAN, whose gap is too narrow. The cell has 160 sites, on r²SCAN's lattice, with one mean-value k-point and smooth cutoffs centred on 480 eV (HSE06 and HISS) and 510 eV (DD-r²SCAN and r²SCAN). Each charge's start came from a search of many sites, shapes and spins in r²SCAN and HSE06, on an earlier build. HSE06 relaxed those starts. To find two states that a downhill path joins, one charge's structure is then given the other charge and relaxed. Each method relaxed both states at those spins, and followed each along the line through the minima, with closed shells kept unpolarised. Lower electronic states were searched for at both minima's structures, and not at the other points. The points take a looser SCF tolerance than the default, which moved a test's energy by under 0.2 meV. Where the carrier leaves its orbital on the defect, the difference of the two curves is extended as a straight line. Levels have Kumagai and Oba's correction (Phys. Rev. B 89, 195205), and count from that method's own band edges. The ions beyond the cell are added, as a second vibration that a point charge displaces, to the relaxation energies, Huang–Rhys factors, light, barriers and cross-sections. Cross-sections follow Alkauskas, Yan and Van de Walle (Phys. Rev. B 90, 075202), on each method's anharmonic curves. All take HSE06's electron–phonon coupling with the bands within 26 meV of the edge, uncorrected for the cell's charge, and a point charge's Sommerfeld factor at HSE06's harmonic mean mass. That analysis is by our own code. There is no spin–orbit coupling, dispersion term, vibrational entropy or narrowing of the gap by vibrations.", "lab_check": {"result": "This kind missed most of the marks that were set before it was compared with measurements. Only its levels passed. The figures are HSE06's, mostly for Si, Ge and GaN, and no gate oxide or silicon nitride was checked.", "levels": "Passed in HSE06 and DD-r²SCAN, and missed in the other two. 55 of 57 were found, and missed by 0.13 eV on average (10% of the gap), and by up to 0.67. DD-r²SCAN's missed by 0.13, HISS's by 0.18 and r²SCAN's by 0.28. Differences within a host missed by 0.14 eV, which is 90% of their mean size, though those over 0.2 eV had the right sign in 93% of pairs. The only three in oxides (Ga₂O₃ and ZnO) were all about 0.4 eV too shallow (34 to 71% of their depth). HSE06's gaps of GaN and AlN are 8% too narrow, and the other hybrids' 5 to 16% too wide. Oxides' gaps may be further off.", "relaxation_energies": "Missed. 20 were too large by 0.17 eV on average (53% of the measured mean), as an offset and not a factor, and the other hybrids' were larger still. In GaN about 0.07 eV of that comes from how the measured ones are defined. Changes within a host were good to 28%, and those over 0.1 eV had the right sign in 96% of pairs. Ten phonon energies were 37% too low, largely as they leave out the ions beyond the cell.", "light": "Missed. All 16 energies were too low, by 0.45 eV on average (17%; DD-r²SCAN's missed by 12% and HISS's by 11%) and by up to 1.3 in ZnO, though changes over 0.2 eV within a host all had the right sign. Ten widths in GaN were within 11% on average, but their order was unreliable.", "cross_sections": "Missed badly. 30 of 44 got a value. The 16 that release under three times their relaxation energy were off by a median factor of 10, and by up to 10⁵. The other 14 were off by a median factor of about 6,000, and by up to 10¹⁰ or more, nearly all too low, as were all 7 at attractive centres.", "barriers": "Missed. The cross-sections' own had a value for only 11, which missed by 0.02 eV on average, or as much as their size. Of the 16 classical barriers on the curves, 8 were under 0.1 eV, and the rest were 0.12 to 2.3 eV. So a high barrier or a small cross-section here doesn't show that the real capture is slow."}, "known_error": "A random sample, of 69 levels of 25 defects, was repeated in HSE06 in a cell about twice as large, at one k-point. In gaps over 2 eV the levels moved by 0.3% of the gap on average, the relaxation energies by 1.5% of their mean and the barriers by 5% of theirs. In narrower gaps those were 1.3%, 7% and 27%, the last mostly in a few cases. Cross-sections typically moved under twofold, but at worst by over 10⁵ (in Ge). By the later, fuller set of those repeats, about one in nine distances between the minima, and one in seven Huang–Rhys factors, moved by 10% or more. Searching 26 crossings in all coordinates changed their barriers by about 20% of their mean, and lowered 5 by over 0.1 eV. In a small cell, VASP's HSE06 repeated 172 sums of the two relaxation energies to 0.3% of their mean in the wider gaps, and to 0.5% in the narrower. In one more it ended in another electronic state, and was 55% higher. A barrier that rests on an extended curve is rough. Searching 61 defects again, with three times the random moves, found a lower state at 7 of their 183 stable charges (4%).", "definitions": "Q is the mass-weighted distance along the straight line from the higher charge's minimum (x = 0) to the lower's (x = 1). A charge's relaxation energy is its energy at the other's structure above its own minimum. Its phonon energy is from the cell's curvature along Q about that minimum, and its Huang–Rhys factor counts the phonons in its relaxation. A barrier on the curves is the least classical energy at which the two states meet, with the carrier at its band's edge. Tunnelling or a crossing off the line can make a real activation energy far lower, and a repulsive centre's field adds to it. Marcus's is (released − λ)²/4λ, for the mean relaxation energy λ, where the two are within twofold. A capture is inverted if it releases more than the final charge's relaxation energy. Light's energies are vertical ones, between the level and that band's edge. They're given where they lie in the gap and both charges keep the carrier on the defect, and don't show that it glows. A width is at half height, for a Gaussian. It takes one vibration along the line for all those in the cell, and so is narrower than they would give wherever soft and stiff ones both take part. A cross-section is for direct capture by many phonons alone, into one final structure, and is the coefficient over √(3kT/m), with the density-of-states mass. It leaves out capture through excited or hydrogen-like states, other vibrations, Auger capture and light, so a real one can be far larger. The carrier is taken to be in its band, though many oxides trap holes by themselves. A host's atom between the sites, with an empty site beside it, has sometimes just swung aside by about 1 Å, with its bonds whole. A small v is a vacancy.", "notes_with_values_in_HSE06_unless_they_name_another_method": ["Some of these results are doubtful; see the notes after them."], "band_gap_eV": {"HSE06": 5.59, "DD-r²SCAN": 6.65, "HISS": 6.62, "r²SCAN": 4.91}, "level_above_valence_band_eV": {"HSE06": 5.08, "DD-r²SCAN": 5.71, "HISS": 5.68, "r²SCAN": 4.57}, "distance_between_the_minima_u½Å": {"HSE06": 1.51, "DD-r²SCAN": 1.49, "HISS": 1.51, "r²SCAN": 1.5}, "longest_move_of_an_atom_Å": {"HSE06": 0.19, "DD-r²SCAN": 0.18, "HISS": 0.18, "r²SCAN": 0.2}, "part_of_each_relaxation_energy_from_ions_beyond_the_cell_eV": 0.2, "states": [{"charge": 0, "net_spin_μB": 1, "structure_in_HSE06": "One B lies 0.75 Å from a 4-fold site of Al, with 3 N at 1.60 to 1.61 Å. One S lies on a 4-fold site of N, with 3 Al at 2.18 to 2.21 Å and 1 B at 2.52 Å. Those two atoms are 2.52 Å apart.", "relaxation_energy_eV": {"HSE06": 1.38, "DD-r²SCAN": 1.47, "HISS": 1.52, "r²SCAN": 1.37}, "phonon_energy_meV": {"HSE06": 58, "DD-r²SCAN": 63, "HISS": 63, "r²SCAN": 58}, "Huang_Rhys_factor": {"HSE06": 22.0, "DD-r²SCAN": 22.0, "HISS": 23.0, "r²SCAN": 22.0}}, {"charge": -1, "net_spin_μB": 0, "structure_in_HSE06": "One B lies 0.94 Å from a 4-fold site of Al, with 3 N at 1.67 to 1.68 Å and 2 Al at 2.20 to 2.21 Å. One S lies on a 4-fold site of N, with 3 Al at 2.17 to 2.20 Å and 1 B at 2.71 Å. Those two atoms are 2.71 Å apart.", "relaxation_energy_eV": {"HSE06": 1.07, "DD-r²SCAN": 1.18, "HISS": 1.24, "r²SCAN": 1.05}, "phonon_energy_meV": {"HSE06": 70, "DD-r²SCAN": 73, "HISS": 74, "r²SCAN": 70}, "Huang_Rhys_factor": {"HSE06": 14.0, "DD-r²SCAN": 15.0, "HISS": 16.0, "r²SCAN": 14.0}}], "electron_capture": {"reaction": "B_Al–S_N(0) + e⁻ → B_Al–S_N(-1)", "centre": "neutral", "energy_released_eV": {"HSE06": 0.51, "DD-r²SCAN": 0.93, "HISS": 0.94, "r²SCAN": 0.34}, "barrier_on_the_curves_eV": {"DD-r²SCAN": 0.02, "HISS": 0.03}, "Marcus's_barrier_eV": {"HSE06": 0.1, "DD-r²SCAN": 0.03, "HISS": 0.04, "r²SCAN": 0.16}, "absorbed_light_that_frees_the_carrier_eV": {"HSE06": 1.89, "DD-r²SCAN": 2.4, "HISS": 2.46, "r²SCAN": 1.7}, "direct_multiphonon_cross_section_at_300_K_cm²": {"HSE06": 2.1e-15, "DD-r²SCAN": 2.9e-14, "HISS": 2.3e-14, "r²SCAN": 2.5e-16}, "its_range_among_the_hybrids_in_decades": 1.1, "in_HSE06": {"coupling_eV_per_u½Å": 0.14, "coupling_taken_at": "B_Al–S_N(-1)", "Sommerfeld_factor_at_300_K": 1.0, "coefficient_at_300_K_cm³_per_s": 4.4e-08, "cross_section_cm²": {"150 K": 1.9e-15, "450 K": 2.6e-15}, "its_activation_energy_near_300_K_eV": 0.01}}, "hole_capture": {"reaction": "B_Al–S_N(-1) + h⁺ → B_Al–S_N(0)", "centre": "attractive", "energy_released_eV": {"HSE06": 5.08, "DD-r²SCAN": 5.71, "HISS": 5.68, "r²SCAN": 4.57}, "barrier_rests_on_an_extended_curve_in": "r²SCAN", "barrier_on_the_curves_eV": {"HSE06": "over 2.5", "DD-r²SCAN": "over 2.5", "HISS": "over 2.5"}, "Marcus's_barrier_eV": {"HSE06": "over 2.5", "DD-r²SCAN": "over 2.5", "HISS": "over 2.5", "r²SCAN": 2.34}, "emitted_light_eV": {"HSE06": 3.7, "DD-r²SCAN": 4.25, "HISS": 4.16, "r²SCAN": 3.2}, "its_width_at_0_K_eV": {"HSE06": 0.78, "DD-r²SCAN": 0.81, "HISS": 0.82, "r²SCAN": 0.78}, "doubts_on_the_cross_section": "In HSE06 the capture releases over three times its relaxation energy, where one vibration gives far too little, and other routes usually take over. An attractive centre often captures much faster through its hydrogen-like states.", "direct_multiphonon_cross_section_at_300_K_cm²": {"HSE06": "under 1e-24", "DD-r²SCAN": "under 1e-24", "HISS": "under 1e-24", "r²SCAN": "under 1e-24"}, "in_HSE06": {"coupling_eV_per_u½Å": 0.034, "coupling_taken_at": "B_Al–S_N(0)", "Sommerfeld_factor_at_300_K": 16.0}}, "agreement_between_methods": {"the_level_lies": {"in the gap's upper half": "HSE06, DD-r²SCAN, HISS and r²SCAN"}, "the_lower_barrier_on_the_curves_is": {"the electron's": "HSE06, DD-r²SCAN, HISS and r²SCAN"}, "the_electron's_capture_is": {"not inverted": "HSE06, DD-r²SCAN, HISS and r²SCAN"}, "the_hole's_capture_is": {"inverted": "HSE06, DD-r²SCAN, HISS and r²SCAN"}, "range_of_λ_among_the_hybrids_as_percent_of_its_mean": 12}, "atoms_in_HSE06": {"orbital_that_takes_the_carrier": "By Löwdin's projections at x = 0.5 and one k-point, which can make like atoms differ, it has 43% on B1 (mostly p), 7% on Al4 (mostly p) and 7% on Al5 (mostly p), and 3% on the half of the atoms that is furthest from the defect.", "bonds_and_near_distances_that_change_most_Å_from_0_to_-1": ["Al5–B1 2.486 → 2.208", "Al4–B1 2.469 → 2.197", "Al5–N6 1.925 → 2.033", "N5–Al4 1.919 → 2.021", "N3–B1 1.606 → 1.683", "N2–B1 1.603 → 1.674"], "columns": "atom | place at x = 0, in Å from the defect's middle | move to x = 1, in Å | moments at x = 0 and 1, in μB | Bader charges likewise", "nearest_atoms": ["B1 | 1.03 0.59 0.41 | 0.17 0.10 0.04 | 0.33 0.00 | 1.63 0.76", "S1 | -1.03 -0.59 -0.41 | 0.00 0.01 0.01 | 0.02 0.00 | -1.64 -1.65", "N1 | 0.49 1.89 -0.35 | -0.06 0.02 -0.04 | 0.06 0.00 | -2.44 -2.39", "N2 | 1.88 -0.53 -0.36 | -0.01 -0.06 -0.04 | 0.06 0.00 | -2.44 -2.39", "N3 | 0.53 0.30 1.91 | -0.01 0.00 0.03 | 0.04 0.00 | -2.42 -2.39", "Al4 | 3.48 0.32 0.21 | -0.11 0.07 0.04 | 0.08 0.00 | 2.47 2.47", "Al5 | 2.02 2.87 0.20 | 0.01 -0.14 0.04 | 0.08 0.00 | 2.47 2.47", "N4 | 3.60 2.07 -0.46 | 0.06 0.04 -0.06 | 0.03 0.00 | -2.50 -2.50", "N5 | 5.03 -0.63 -0.42 | -0.03 0.02 0.02 | 0.00 0.00 | -2.48 -2.48", "N6 | 1.99 4.69 -0.41 | 0.00 -0.04 0.02 | 0.00 0.00 | -2.48 -2.47"]}, "curves_in_HSE06": {"columns": "x | Q in u½Å | the cell's energy in eV above its own minimum, of B_Al–S_N(0) | of B_Al–S_N(-1). Brackets mark a point that the curve leaves out, as one charge's electrons are changing their state there or before it, and a dash one that wasn't obtained.", "points": ["-2.03 | -3.07 | 2.692 | –", "-1.54 | -2.32 | 1.462 | (2.847)", "-0.89 | -1.34 | 0.529 | (1.953)", "-0.37 | -0.56 | 0.110 | 1.344", "0.00 | 0.00 | 0.000 | 0.874", "0.25 | 0.38 | 0.062 | 0.557", "0.50 | 0.75 | 0.266 | 0.276", "0.75 | 1.13 | 0.633 | 0.076", "1.00 | 1.51 | 1.179 | 0.000", "1.35 | 2.03 | 2.258 | 0.177", "1.63 | 2.45 | 3.429 | 0.625", "1.91 | 2.89 | 4.918 | 1.423", "2.20 | 3.32 | 6.707 | 2.625"]}, "host_crystal": {"primitive_cell_Å": ["3.1071 0.0000 0.0000", "-1.5536 2.6908 0.0000", "0.0000 0.0000 4.9789"], "supercell_matrix": [[-4, 0, 0], [1, -2, 2], [2, 5, 0]], "nearest_image_Å": 12.4, "means_over_directions_in_r²SCAN": {"optical_permittivity": 4.24, "static_permittivity": 8.23, "mean_longitudinal_optical_phonon_meV": 113}, "masses_of_one_band_and_valley_in_HSE06": {"electron": {"density_of_states": 0.3, "harmonic_mean": 0.3}, "hole": {"density_of_states": 1.6, "harmonic_mean": 0.64}}}, "notes_on_the_results": {"notes_with_values_in_HSE06_unless_they_name_another_method": ["B_Al–S_N(0) is never the lowest charge (a negative U), by at least 0.03 eV: +1 and -1 are equal at 5.12 eV from the valence band's edge."]}, "run_times": ["HSE06 relaxation and search for lower electronic states in our DFT code, 3 runs (160 atoms): 17 to 28 s each on one H100.", "HSE06 in our DFT code: both charges' relaxations, the points of both curves, and the searches for lower electronic states (160 atoms): 141 s on one H100.", "HSE06 relaxation of the perfect supercell, and band edges in the primitive cell, in our DFT code (160 atoms): 16 s on one H200.", "HSE06 electron–phonon couplings with the band edges in our DFT code (160 atoms): 109 s on one H100.", "DD-r²SCAN in our DFT code: both charges' relaxations, the points of both curves, and the searches for lower electronic states (160 atoms): 219 s on one H100.", "DD-r²SCAN relaxation of the perfect supercell, and band edges in the primitive cell, in our DFT code (160 atoms): 17 s on one H200.", "HISS in our DFT code: both charges' relaxations, the points of both curves, and the searches for lower electronic states (160 atoms): 153 s on one H100.", "HISS relaxation of the perfect supercell, and band edges in the primitive cell, in our DFT code (160 atoms): 34 s on one H200.", "r²SCAN in our DFT code: both charges' relaxations, the points of both curves, and the searches for lower electronic states (160 atoms): 436 s on 32 vCPUs (Intel Xeon 6975P-C).", "r²SCAN relaxation of the perfect supercell, and band edges in the primitive cell, in our DFT code (160 atoms): 12 s on one H200."]}